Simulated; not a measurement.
{"formula": "NdFe2Ge2", "space_group": "I4/mmm", "property": "phonon-limited electrical resistivity", "method": {"name": "An attempt at harmonic phonons and their coupling to the electrons by linear response in r²SCAN, without spin–orbit coupling, and then at the Boltzmann equation, whose result our own script scales to the converged plasma energy", "program": "our DFT code", "known_error": "In our tests it gave 0.35 to 1.6 times the measured resistivities of 37 compounds, and typically 0.85 times, but no crystal in those tests has 4f moments."}, "notes": ["Our DFT code relaxed the crystal again in r²SCAN, where its volume is 5.7% smaller, its cell's proportions change by 12% and its atoms move by up to 0.24 Å. Linear response gave its harmonic phonons and their coupling to the electrons, on a mesh that stands for a supercell 12 Å wide. The electrons' smearing of 0.4 eV, with which the phonons were calculated, can hide a weak charge-density wave. For the sums over the Fermi surface, the phonons and their coupling were interpolated onto a much denser mesh.", "By Drude's formula, the resistivity is scaled from the plasma energy on the Fermi surface's mesh to the converged one. The mean free path isn't scaled, and its change with the mesh isn't given. With an eighth of the points on the mesh for the Fermi surface, the resistivity comes out within 1%, and the wire's differs by under 1%. The full mesh's density of states is within 3% of the converged one. The phonons' own mesh wasn't refined. At q = (0.5, 0, 0.5) in the reciprocal axes of the cell that is given, where a distortion would double the primitive cell, the phonons are merely interpolated, so an instability there could be missed.", "Spin fluctuations are left out, and if they are strong here they would add to the resistivity. The 4f moments of Nd, which would scatter the carriers too, are left out.", "The remaining notes are on the crystal's structure and ground state.", "Nd is calculated as trivalent, with its 4f electrons held in the core, so their moment and levels are left out. Its PAW file is pslibrary's, regenerated with an added f projector that was set by agreement with VASP.", "r²SCAN puts the magnetic metals Cr, Fe and Co too low in energy beside many of their compounds, so one that has been made can seem unstable, most of all where that element is among its competing phases.", "r²SCAN can give a metal moments that are too large, or that the real one lacks, and can choose the wrong order."], "caution": "Some of these results are doubtful; see the notes after them.", "values": {"resistivity_300K_microohm_cm": null}, "structure": {"cell": {"a": 4.008, "c": 10.932}, "sites": [["Nd", "2a", 0, 0, 0], ["Fe", "4d", 0, 0.5, 0.25], ["Ge", "4e", 0, 0, 0.3822]], "relaxed_in": "r²SCAN", "starting_structure": "a calculated one from the Materials Project"}, "ground_state": {"method": "r²SCAN", "program": "our DFT code", "energy_above_hull_meV_per_atom": 6, "magnetic_order_without_4f_moments": "ferromagnetic"}, "notes_on_the_results": {"notes": ["No value is given. The ground state has moments, which a run in PBEsol didn't keep, and this calculation is of the crystal without them.", "The run's numbers follow all the same. They may be far off.", "By the Boltzmann equation, phonons give a perfect crystal 23.0 μΩ cm at 300 K, as the inverse of its mean conductivity. It is 32.8 in the plane of a and b, and 14.4 along c.", "Carriers, in r²SCAN: a plasma energy of 3.58 eV, 0.63 states per eV per atom at the Fermi level, and a root mean square speed of 0.36 × 10⁶ m/s. The plasma energy is a root mean square over directions. It is 2.92 in the plane of a and b, and 4.61 along c.", "Scattering: λ = 0.24, and λ_tr = 0.26 with each collision counted by how much it turns the current. Half of λ_tr comes from phonons under 15.6 meV. The lifetime, by Drude's formula, is 16.7 fs.", "In μΩ cm, the resistivity is 1207 λ_tr over the square of the plasma energy in eV, times 0.95 for how fully 300 K excites the phonons, and times 1.00 for the rest: the current favours the states that scatter least, and the bands change within kT of the Fermi level. With only the temperature and the phonons' excitation changed, as in Ziman's formula, it rises by 0.366% per K at 300 K, and falls to 3.56 μΩ cm at 77 K, where that formula errs high. Half of the resistivity at 77 K comes from phonons under 13.1 meV.", "The mean free path, weighted by the current, is 6.46 nm. A square wire 8 nm wide along c, the best of three directions at right angles, would have 24.1 μΩ cm, if its walls scatter every electron diffusely. Wires in other directions may differ: in our two tests on cubic metals, they gave up to 7% more in NiAl, and about twice as much in ReO₃."]}, "run_times": {"this_property": ["Our DFT code, r²SCAN single point, 2 runs (5 atoms): 6 s (128 k-points) and 14 s (1,125 k-points) on 4 vCPUs (Intel Xeon).", "Our DFT code, r²SCAN relaxation, 2 runs (5 atoms, 512 k-points): 13 s (2 steps) and 17 s (6 steps) on 4 vCPUs (Intel Xeon).", "Our DFT code, r²SCAN DFPT electron–phonon coupling with its ground state, Boltzmann resistivity and Eliashberg equations (5 atoms, 432 k-points, 16-point q-mesh, 8,192-point fine k- and q-mesh): 75 min on 16 vCPUs (Intel Xeon).", "Together these used 20 vCPU-hours."]}}